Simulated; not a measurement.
{"formula": "InAlAs2", "space_group": "P-4m2", "property": "point defect", "of": {"defect": "Mg on In's site"}, "method": {"name": "r²SCAN+rVV10 supercell at one k-point, searched from several starting structures in PBEsol, corrected for its size, and set against HSE06's band edges", "program": "VASP 6.6.1, with our DFT code for the band edges and the permittivity, and pydefect 0.10.1 for the correction", "known_error": "Twenty-four acceptors' levels were 0.26 eV from measured ones on average, and mostly too deep; formation energies were 0.5 eV off for Schottky and Frenkel pairs, nearly all in halides, and a like calculation of neutral oxygen vacancies was 0.8 eV off."}, "notes": ["Charges from +1 to −1 were calculated, in a supercell of 48 atoms whose images lie 11.0 Å apart. There, at one mean-value k-point, away from Γ, VASP relaxed eight defect structures with PBEsol, and then, with r²SCAN+rVV10, the best at each charge that the defect held. A relaxation stops, often at its first step in the second functional, once it is predicted to gain under 4 meV more in the first or 8 meV in the second, and that gain is counted. One that runs out of steps may have up to 50 meV left. The size correction (after Kumagai and Oba) uses a static permittivity of 12.1 to 12.3 by axis.", "Only the nearest neighbours are listed, so longer bonds may be left out.", "The remaining notes are on the crystal's structure and ground state.", "The gap in r²SCAN+rVV10 is typically 20 to 30% too narrow, by our tests."], "caution": "The crystal's structure or ground state is in some doubt; see the notes after the results.", "structure": {"cell": {"a": 4.144, "c": 5.875}, "sites": [["In", "1a", 0, 0, 0], ["Al", "1c", 0.5, 0.5, 0.5], ["As", "2g", 0, 0.5, 0.2714]], "relaxed_in": "r²SCAN+rVV10", "starting_structure": "a calculated one, made by putting other elements into a structure from the Materials Project or the Crystallography Open Database and relaxing it with the learned potential PET-OMat"}, "values": {"host_band_gap_eV": 1.53, "stable_charges": [0, -1], "transition_levels": [{"charges": "0/-1", "above_valence_band_eV": 0.04, "below_conduction_band_eV": 1.49, "kind": "shallow acceptor"}], "formation_energy_with_fermi_level_at_valence_band_top_eV": {"0": 0.99, "-1": 1.02}, "formation_energy_with_fermi_level_in_mid_gap_eV": 0.26, "growth_for_these_energies": {"favours_the_defect": "most", "chemical_potentials_from_elements_at_0_K_eV": {"Mg": -1.26, "In": -0.66}, "in_equilibrium_with": ["the phases into which the crystal would decompose, in its place", "solid InAs from the Materials Project", "solid Mg₃As₂ from the Materials Project", "solid MgAs₄ from the Materials Project"]}}, "ground_state": {"method": "r²SCAN+rVV10", "program": "our DFT code", "energy_above_hull_meV_per_atom": 12, "magnetic_order": "none"}, "notes_on_the_results": {"notes": ["Aligned by the mean electrostatic potential, HSE06's valence-band top lies 0.19 eV below r²SCAN+rVV10's, and its conduction-band bottom 0.11 eV above r²SCAN+rVV10's, whose gap is 1.24 eV with the supercell's settings. Unless it is said below, a deep level stays put while those edges move, so its depth changes by that edge's shift.", "The level (0/−1) is shallow: no deeper state of its hole was found by a search that began in PBEsol, and a hydrogen-like model with a calculated band mass of 0.4 free-electron masses binds it by roughly 0.036 eV.", "At a charge of −1, it has 4 As at 2.56 Å, where In had 4 As at 2.61 Å.", "These energies put the crystal 12 meV per atom above its competing phases of other formulas, which is within the functional's error, so it is taken as level with them, which narrows the chemical potentials' range or fixes them.", "With the Fermi level less than 0.50 eV below the conduction-band bottom its energy is below zero, so it would form until it had pushed the Fermi level back.", "The remaining notes are on the crystal's structure and ground state.", "Another structure of this formula, one from Alexandria in space group I-42d, lies 12 meV per atom below the crystal."]}, "run_times": {"this_property": ["Our DFT code, r²SCAN single point, 2 runs (4 atoms): 4 s (96 k-points) and 5 s (392 k-points) on 4 vCPUs (AMD EPYC).", "Our DFT code, r²SCAN single point with band energies, 3 runs (4 atoms): from 3 s (96 k-points, bands at 14 k-points) to 5 s (96 k-points, bands at 78 k-points) on 4 vCPUs (AMD EPYC), summing to 12 s.", "Our DFT code, HSE06 single point with band energies (4 atoms, 245 k-points, bands at 4 k-points): 38 s on 16 vCPUs (AMD EPYC).", "Our DFT code, r²SCAN DFPT Γ-point phonons, permittivity and Born charges with their ground state (4 atoms, 216 k-points, 1,000-point k-mesh for the density and further k-points of its own for the field's response): 79 s on 4 vCPUs (Intel Xeon 6975P-C).", "pydefect, finite-size charge corrections, 7 runs: 2 to 3 s each on 4 vCPUs (AMD EPYC), summing to 20 s.", "Its runs, timed or not, include those on the perfect crystal, and any on an element, but not those behind its hull of competing phases."]}}